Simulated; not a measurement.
{"formula": "Sr2TmSbO6", "space_group": "P2_1/c", "property": "elastic stiffness", "method": {"name": "r²SCAN, from the stresses under strains of about 1% with the atoms relaxed, at 0 K", "program": "our DFT code", "known_error": "In our tests of r²SCAN on semiconductors and insulators without moments, the bulk modulus was typically 6% from the measured one (167 crystals), and the shear modulus 4%, mostly too high (57)."}, "notes": ["The constants are the independent ones, in Voigt's notation, with x along a and y in the plane of a and b.", "The first three moduli are a polycrystal's, as Hill's means of Reuss's and Voigt's bounds, and they give the sound speeds and the Debye temperature. The hydrostatic bulk modulus is a single crystal's, in the limit of zero pressure. The minimum conductivity is Cahill's estimate of what vibrations alone would carry in the same solid fully disordered, at high temperature, and isn't the crystal's.", "An elastically stable crystal can still have unstable vibrations.", "With 4f held in the core, any softening from those electrons' order or their response to a strain is left out. In our tests on 19 such crystals of trivalent lanthanides, eight of them elements, the bulk modulus was typically 4% from the measured one.", "The values leave out spin–orbit coupling.", "The remaining notes are on the crystal's structure and ground state.", "Tm is calculated as trivalent, with its 4f electrons held in the core, so their moment and levels are left out. Its PAW file is pslibrary's, regenerated with an added f projector that was set by agreement with VASP.", "Tm's empty 4f level may really lie below the conduction band, and narrow the gap.", "The gap in r²SCAN is usually too narrow, unless a real 4f level lies inside it.", "The ground state's values with spin–orbit coupling are our DFT code's without it, plus the changes that VASP finds in r²SCAN, since our DFT code can't add it with our PAW files that hold 4f electrons in the core."], "caution": "The crystal's structure or ground state is in some doubt; see the notes after the results.", "values": {"bulk_modulus_GPa": 152, "shear_modulus_GPa": 83.8, "young_modulus_GPa": 212, "poisson_ratio": 0.27, "elastically_stable": true, "elastic_constants_GPa": {"C11": 254, "C12": 114, "C13": 94.3, "C22": 253, "C23": 80.9, "C33": 281, "C44": 84.5, "C55": 78.2, "C66": 93.9, "C15": -1.1, "C25": 4.0, "C35": -4.6, "C46": 4.4}, "density_g_per_cm3": 6.78, "hydrostatic_bulk_modulus_GPa": 152, "bulk_modulus_bounds_GPa": [152, 152], "shear_modulus_bounds_GPa": [83.1, 84.5], "universal_anisotropy_index": 0.09, "bulk_over_shear_modulus": 1.81, "young_moduli_along_x_y_z_GPa": [189, 195, 238], "linear_compressibilities_along_x_y_z_per_TPa": [2.08, 2.31, 2.2], "longitudinal_sound_speed_km_per_s": 6.23, "transverse_sound_speed_km_per_s": 3.52, "mean_sound_speed_km_per_s": 3.91, "debye_temperature_K": 486, "minimum_lattice_thermal_conductivity_W_per_m_K": 1.3}, "measured": ["Measured on Sr2TmSbO6 (tetragonal): density 6.86 g/cm³."], "structure": {"cell": {"a": 5.784, "b": 5.813, "c": 10.011, "beta": 125.12}, "sites": [["Sr", "4e", 0.2569, 0.0285, 0.7505], ["Tm", "2a", 0, 0, 0], ["Sb", "2d", 0.5, 0, 0.5], ["O", "4e", 0.1926, 0.016, 0.2626], ["O", "4e", 0.2664, 0.7059, 0.0363], ["O", "4e", 0.3343, 0.2286, 0.0377]], "relaxed_in": "r²SCAN", "starting_structure": "a calculated one from the Open Quantum Materials Database"}, "ground_state": {"method": "r²SCAN", "program": "our DFT code", "energy_above_hull_meV_per_atom": 0, "magnetic_order_without_4f_moments": "none"}, "notes_on_the_results": {"notes": ["The remaining notes are on the crystal's structure and ground state.", "Learned potentials relaxed some other structures of this formula and put them higher, and DFT didn't calculate them, so one may still be lower."]}, "run_times": {"this_property": ["Our DFT code, r²SCAN relaxation in a fixed cell for the elastic constants, 9 runs (20 atoms, 72 k-points): from 12 s (1 step) to 30 s (5 steps) on 16 vCPUs (AMD EPYC), summing to 3.0 min."]}}